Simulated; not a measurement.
{"formula": "IrPtCu2", "space_group": "R-3m", "property": "optical response and colour of a metal", "method": {"name": "r²SCAN", "program": "dft", "known_error": "In our tests on 21 metals, its reflectance near 633 nm missed the measured one by 4 percentage points in the median, but by 19 to 28 in copper, TiN and AuAl₂, and in an earlier test by 38 in VN."}, "notes": ["The spectrum is that of independent particles, without local fields or spin–orbit coupling. The free electrons' damping isn't calculated, but taken as 0.1 eV. The transitions between bands are smeared by 0.1 eV, and their lifetimes, which would smooth peaks and dips, are left out.", "A reflectance is a flat surface's at normal incidence, and the colour is that of its mirror reflection in daylight. They and ε are means over polarisations. The film is free-standing and has that mean ε, and the sunlight is AM1.5G. The sphere is far smaller than the wavelength, and a value for a range is a mean over photon energy.", "r²SCAN puts the filled d bands of Cu too high, so any transitions from them begin too low, in a true metal by some tenths of an eV. These are the figures of the magnetic order that is given, and can change much with that order. The plasma energy and colour can be far off if the moments are false.", "The lowest plasmon is taken as the first energy at which ε₁ rises through zero with an ε₂ under 2, or under 5 if that zero is sharp. The strongest peak of energy loss can lie far higher. Over 8 eV ε₁ often grazes zero, so the plasmon can be many eV wide, and another zero could have counted. Its energy hasn't been tested against measurement."], "caution": "The crystal's structure or ground state is in some doubt; see the notes after the results.", "values": {"unscreened_plasma_energy_of_free_electrons_eV": 6.29, "least_unscreened_plasma_energy_over_polarisations_eV": 3.93, "polarisation_of_plasmon_and_onset": "across c", "lowest_plasmon_eV": 16.16, "interband_onset_eV": null, "reflectance_percent": {"450 nm": 60, "550 nm": 65, "633 nm": 69, "650 nm": 70}, "permittivity_at_633_nm": {"ε1": -13, "ε2": 20}, "interband_ε2": {"0.5 eV": 78, "0.75 eV": 56, "1 eV": 43, "1.25 eV": 32, "1.5 eV": 28, "2 eV": 19, "3 eV": 12, "5 eV": 5.5}, "plasmonic_quality_−ε1/ε2_at_633_nm": 0.65, "colour_CIELAB": {"L*": 85, "a*": 1, "b*": 4, "C*": 4}, "sunlight_absorbed_by_an_opaque_piece_percent": 28, "daylight_through_a_10_nm_film_percent": 22, "width_of_hyperbolic_range_eV": 0.0, "absorption_of_a_small_sphere_in_water_um2_per_um3": {"400 to 700 nm": 15, "700 to 1350 nm": 3.3}, "mean_interband_ε2_from_800_to_2500_nm": 45}, "structure": {"cell": {"a": 2.692, "c": 25.557}, "sites": [["Ir", "3a", 0, 0, 0], ["Pt", "3b", 0, 0, 0.5], ["Cu", "6c", 0, 0, 0.2509]], "relaxed_in": "r²SCAN", "starting_structure": "a calculated one from the Alexandria database"}, "ground_state": {"method": "r²SCAN", "program": "dft", "energy_above_hull_meV_per_atom": 87, "magnetic_order": "ferromagnetic", "kind_of_order_is_decided_in_this_method": false}, "notes_on_the_results": {"notes": ["The free electrons' plasma energy is 6.29 eV (7.2 across c and 3.9 along c). The plasmon is given for light polarised across c, where the crystal conducts best. That polarisation's ε₁ first rises through zero at 5.93 eV, but with an ε₂ of 4.4 that is too damped to count as a plasmon. With such a loss a zero counts only if its width is under a fifth of its energy, and this one's width is 2.67 eV. The lowest zero that is sharp, or has little loss, is the plasmon at 16.16 eV.", "Up to 8 eV, the mean ε₂ of the transitions between bands has a local peak of 5.8 at 6.8 eV. For light polarised across c, the ε₂ of the transitions between bands is already over 1 at 0.3 eV, the lowest energy that is looked at, so no onset is given. A clear window, in which it stays under 1 just above the plasmon, is looked for only where the plasmon lies under 5 eV.", "The absorption of a small sphere of it in water has no strong, clear peak between 0.5 and 5 eV, but rises to 90 μm² per μm³ by 5 eV. The sphere's plasmon needs ε₁ near −3.5 and a small ε₂.", "From 7.36 eV to 8 eV, the highest that is looked at, ε₁ is negative for one polarisation and positive for another, and that is the widest of several such stretches. But to count as hyperbolic it has to be larger in size than ε₂ in both, and no such range is 0.05 eV wide. Within that stretch it comes nearest at 7.80 eV, where ε is −0.24 + 4.7i across c and 0.20 + 4.0i along c.", "The remaining notes are on the crystal's structure and ground state.", "The magnetic order is undecided, since the lowest states are too close to rank with confidence. DFT often gives a metal weak moments that the real one lacks, so this one's may not be real.", "The moments vanish in a run with spin–orbit coupling, so the magnetic order that is given may exist only without it."]}, "run_times": {"this_property": ["r²SCAN single point with independent-particle optics (4 atoms, 5,400 k-points, 67 bands, k·p interpolation between the k-points, spin-polarised): 58 s on 16 vCPUs (AMD EPYC)."]}}